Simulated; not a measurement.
{"formula": "HfZrSi2O8", "space_group": "I-4m2", "property": "refractive index and optical absorption", "method": {"name": "r²SCAN by independent particles, moved to HSE06's gap, without excitons, local fields, phonons or spin–orbit coupling", "program": "dft", "known_error": "In our tests on 54 crystals with direct gaps over 1.2 eV, it missed the refractive index measured below the gap by 3% on average, while Abbe numbers were about a quarter too high, and absorption near the edge was often only half the measured."}, "notes": ["The onsets share the error of HSE06's gap. In our tests on 19 crystals other than halides to which it gave over 6 eV, HSE06 missed the measured gap, mostly an edge of absorption, by 0.65 eV on average, and was usually too narrow.", "The remaining notes are on the crystal's structure and ground state.", "The gap in r²SCAN is typically 20 to 30% too narrow, by our tests."], "values": {"refractive_index_at_long_wavelengths": 1.88, "electronic_permittivity": 3.52, "refractive_index_at_589_nm": 1.9, "refractive_index_at_589_nm_by_polarisation": {"across c": 1.88, "along c": 1.94}, "birefringence_at_long_wavelengths": 0.055, "birefringence_at_589_nm": 0.056, "abbe_number": 56, "onset_of_direct_absorption_at_1_per_μm_eV": 6.93, "onset_above_band_gap_eV": 0.39, "onset_of_direct_absorption_at_10_per_μm_eV": 7.01, "direct_absorption_at_589_nm_per_μm": 0, "efficiency_of_an_ideal_solar_cell_0.5_μm_thick_by_direct_absorption_percent": 0.0}, "structure": {"cell": {"a": 6.603, "c": 5.98}, "sites": [["Hf", "2a", 0, 0, 0], ["Zr", "2c", 0, 0.5, 0.25], ["Si", "2b", 0, 0, 0.5], ["Si", "2d", 0, 0.5, 0.75], ["O", "8i", 0.1836, 0, 0.6804], ["O", "8i", 0.315, 0, 0.0712]], "relaxed_in": "r²SCAN", "starting_structure": "a calculated one from the Alexandria database"}, "ground_state": {"method": "r²SCAN", "program": "dft", "energy_above_hull_meV_per_atom": 0, "magnetic_order": "none"}, "notes_on_the_results": {"notes": ["Every transition is moved up by 1.28 eV, which makes the least direct gap 6.93 eV, as in HSE06. The band gap in HSE06 is 6.54 eV, and without phonons nothing is absorbed between the two.", "The transition across r²SCAN's least direct gap, at Γ, is weak: its Kane energy 2|p|²/m is 0.02 eV, as a mean over polarisations (0.00 across c and 0.06 along c). The first transition at that point whose mean Kane energy is 1 eV or more lies 1.41 eV higher. But absorption is strong just above that gap, so the transition across the least direct gap doesn't describe the edge.", "The polarisations' onsets lie close together: their spread, from where one reaches 1 per μm to where all do, is 0.02 eV.", "Up to 14 eV, the mean ε₂, smoothed, has peaks of 3.8 at 8.4 eV and 5.7 at 9.9 eV."]}, "run_times": {"this_property": ["HSE06 single point with band energies (12 atoms, 45 k-points, bands at 5 k-points): 17 s on 16 vCPUs (AMD EPYC).", "r²SCAN single point with independent-particle optics, 2 runs (12 atoms, 5×5×5 k-mesh): 12 s (1 k-point for the optics, 33 empty bands) and 60 s (44 empty bands) on 4 vCPUs (AMD EPYC).", "Together these used 9.3 vCPU-minutes."]}}